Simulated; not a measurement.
{"formula": "LuFe4Ge2", "space_group": "Pnnm", "property": "Bader charges", "method": {"name": "r²SCAN, with Bader's analysis of the density", "program": "our DFT code", "known_error": "In our tests on over 100 crystals, our DFT code's and VASP's mean charges of an element differed by 0.01 e in the median, and by about 0.3 e at most, in perchlorates, where our DFT code's match a calculation with all the electrons."}, "notes": ["Sites are numbered by element in the order of the structure's list, and are given only where an element's atoms differ by 0.05 e or more.", "A Bader charge is not an oxidation state: in a salt it's usually smaller, and in an alloy it also counts how the atoms share the space.", "Our own script averages the atoms' charges, and gives any maximum of the density on a bond between two like atoms of a non-metal or metalloid to those atoms.", "Electrons between the atoms, as in an electride, count as an atom's unless the density has a maximum there.", "The remaining notes are on the crystal's structure and ground state.", "r²SCAN puts the magnetic metals Cr, Fe and Co too low in energy beside many of their compounds, so one that has been made can seem unstable, most of all where that element is among its competing phases.", "r²SCAN can give a metal moments that are too large, or that the real one lacks, and can choose the wrong order."], "values": {"mean_charges_e": {"Lu": 1.64, "Fe": 0.03, "Ge": -0.87}, "charges_of_unlike_sites_e": {"Fe1": 0.09, "Fe2": -0.04}, "mean_basin_volumes_Å3": {"Lu": 14.4, "Fe": 12.8, "Ge": 18.3}}, "structure": {"cell": {"a": 6.634, "b": 7.613, "c": 4.055}, "sites": [["Lu", "2a", 0, 0, 0], ["Fe", "4g", 0.1406, 0.3756, 0], ["Fe", "4g", 0.4375, 0.1474, 0], ["Ge", "4g", 0.2544, 0.6839, 0]], "relaxed_in": "r²SCAN", "starting_structure": "a calculated one from the Materials Project"}, "ground_state": {"method": "r²SCAN", "program": "our DFT code", "energy_above_hull_meV_per_atom": 28, "magnetic_order": "ferromagnetic"}, "run_times": {"this_property": ["Our DFT code, r²SCAN single point with Bader charges (14 atoms, 448 k-points, spin-polarised): 85 s on 16 vCPUs (AMD EPYC)."]}}